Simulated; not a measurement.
{"formula": "Rb2ZnF4", "space_group": "I4/mmm", "property": "elastic stiffness", "method": {"name": "r²SCAN, from the stresses under strains of about 1% with the atoms relaxed, at 0 K", "program": "dft", "known_error": "In our tests of r²SCAN on semiconductors and insulators without moments, the bulk modulus was typically 6% from the measured one (167 crystals), and the shear modulus 4%, mostly too high (57)."}, "notes": ["The constants are the independent ones, in Voigt's notation, with x along a and y in the plane of a and b.", "The first three moduli are a polycrystal's, as Hill's means of Reuss's and Voigt's bounds, and they give the sound speeds and the Debye temperature. The hydrostatic bulk modulus is a single crystal's, in the limit of zero pressure. The minimum conductivity is Cahill's estimate of what vibrations alone would carry in the same solid fully disordered, at high temperature, and isn't the crystal's.", "An elastically stable crystal can still have unstable vibrations.", "The remaining notes are on the crystal's structure and ground state.", "The gap of a halide in r²SCAN is typically 25 to 35% too narrow, by our tests."], "values": {"bulk_modulus_GPa": 46.3, "shear_modulus_GPa": 19.7, "young_modulus_GPa": 51.7, "poisson_ratio": 0.31, "elastically_stable": true, "elastic_constants_GPa": {"C11": 81.3, "C12": 28.9, "C13": 29.2, "C33": 80.0, "C44": 12.2, "C66": 29.7}, "density_g_per_cm3": 4.44, "hydrostatic_bulk_modulus_GPa": 46.3, "bulk_modulus_bounds_GPa": [46.3, 46.3], "shear_modulus_bounds_GPa": [18.2, 21.2], "universal_anisotropy_index": 0.83, "bulk_over_shear_modulus": 2.36, "young_moduli_along_x_y_z_GPa": [65.9, 65.9, 64.5], "linear_compressibilities_along_x_y_z_per_TPa": [7.14, 7.14, 7.28], "longitudinal_sound_speed_km_per_s": 4.04, "transverse_sound_speed_km_per_s": 2.1, "mean_sound_speed_km_per_s": 2.35, "debye_temperature_K": 274, "minimum_lattice_thermal_conductivity_W_per_m_K": 0.7}, "structure": {"cell": {"a": 4.131, "c": 13.675}, "sites": [["Rb", "4e", 0, 0, 0.3538], ["Zn", "2a", 0, 0, 0], ["F", "4c", 0, 0.5, 0], ["F", "4e", 0, 0, 0.147]], "relaxed_in": "r²SCAN", "starting_structure": "a calculated one from the Materials Project"}, "ground_state": {"method": "r²SCAN", "program": "dft", "energy_above_hull_meV_per_atom": 0, "magnetic_order": "none"}, "run_times": {"this_property": ["r²SCAN relaxation in a fixed cell for the elastic constants, 5 runs (7 atoms, 147 k-points): from 6 s (3 steps) to 20 s (4 steps) on 4 vCPUs (Intel Xeon), summing to 79 s."]}}